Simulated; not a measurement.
{"material": "amorphous Hf₄₂Si₂₄Zr₂₃Al₁₁ oxide", "nominal_atomic_percent": {"Al": 3.74, "Hf": 14.26, "O": 66.04, "Si": 8.15, "Zr": 7.81}, "how_its_cells_were_made": "The learned potential PET-MAD-S 1.6 cooled 6 melts of about 101 atoms (starting temperature 4100 to 4400 K) at 90 to 97 K/ps, with its pressure corrected to DFT's, to 45% of their starting temperature, and then to 300 K in a few ps. VASP, in r²SCAN+rVV10 without spin, then relaxed each glass's atoms and volume at 0 K. Springs kept the hot anions from pairing. So fast a quench leaves more disorder than a real glass has, and the composition may really crystallise or unmix.", "cell": "Number 4 of 6. One cell's values scatter about the glass's.", "atoms_in_the_cell": {"Al": 4, "Hf": 14, "O": 66, "Si": 9, "Zr": 7}, "structure": {"method": "A learned potential's quench, last relaxed in r²SCAN+rVV10 by our DFT code.", "cubic_cell_side_angstrom": 10.952, "positions_angstrom": {"Al": [[6.05, 3.23, 9.87], [3.23, 2.63, 9.28], [7.64, 9.14, 0.37], [9.51, 9.77, 2.64]], "Hf": [[6.79, 3.9, 6.54], [0.25, 4.24, 0.3], [8.51, 8.09, 8.72], [3.11, 7.71, 7.99], [10.88, 1.98, 2.83], [1.83, 9.5, 2.14], [6.68, 10.23, 3.65], [2.72, 7.08, 0.32], [5.16, 1.08, 6.59], [7.75, 4.07, 1.55], [6.12, 8.79, 6.53], [5.76, 6.16, 9.51], [3.55, 3.0, 4.4], [4.64, 4.37, 1.51]], "O": [[6.02, 4.32, 8.47], [6.12, 5.03, 2.71], [4.38, 2.99, 10.6], [9.68, 6.6, 7.63], [4.49, 6.08, 0.32], [0.24, 2.25, 8.13], [2.22, 5.08, 0.85], [1.56, 7.08, 9.54], [8.29, 9.09, 6.91], [8.98, 6.55, 4.75], [3.78, 2.58, 2.41], [6.48, 7.71, 8.33], [8.58, 4.16, 7.46], [6.46, 4.6, 0.02], [5.2, 10.78, 2.5], [5.97, 10.52, 7.82], [0.58, 4.5, 6.87], [10.84, 8.87, 5.59], [0.14, 0.11, 10.35], [8.43, 6.0, 2.15], [2.92, 4.28, 5.8], [1.52, 1.86, 4.1], [2.0, 7.42, 2.31], [7.16, 1.17, 4.05], [0.34, 3.95, 2.49], [4.21, 2.05, 8.01], [6.18, 2.66, 1.51], [0.7, 2.22, 0.8], [3.92, 8.32, 9.87], [1.18, 8.81, 0.26], [6.08, 8.39, 0.3], [9.55, 0.28, 7.74], [7.02, 1.83, 7.0], [4.11, 6.12, 8.48], [1.79, 9.46, 8.56], [7.96, 10.01, 1.83], [3.4, 4.85, 3.25], [3.65, 8.84, 1.29], [1.91, 3.87, 9.27], [10.39, 8.79, 9.02], [7.08, 1.86, 9.85], [8.82, 7.82, 0.23], [5.24, 2.88, 5.4], [8.88, 2.59, 2.63], [2.11, 10.17, 3.99], [10.84, 6.13, 1.0], [3.37, 1.09, 5.45], [0.89, 0.24, 6.19], [0.88, 5.75, 4.72], [9.3, 3.9, 0.39], [10.89, 10.86, 2.4], [2.4, 0.29, 1.18], [1.8, 6.75, 6.74], [7.94, 9.81, 9.74], [6.54, 8.2, 4.42], [2.22, 1.25, 9.7], [6.39, 5.73, 5.82], [5.7, 10.43, 5.37], [10.13, 8.15, 2.46], [8.09, 6.06, 9.38], [4.22, 8.47, 6.63], [4.91, 10.76, 10.71], [9.74, 1.49, 4.67], [10.48, 4.64, 9.2], [8.73, 9.94, 4.2], [7.91, 3.64, 4.79]], "Si": [[0.88, 8.58, 9.64], [1.74, 5.29, 6.06], [1.95, 0.49, 4.97], [4.69, 9.2, 0.06], [9.12, 5.27, 8.43], [1.36, 0.91, 0.09], [9.54, 7.01, 1.45], [8.33, 2.23, 4.16], [0.62, 3.76, 8.29]], "Zr": [[7.59, 0.52, 8.56], [9.73, 10.46, 5.83], [7.12, 6.28, 4.1], [0.55, 0.3, 8.38], [4.79, 1.2, 1.25], [1.59, 5.53, 2.8], [10.48, 7.01, 5.8]]}}, "density": {"method": "The volume that VASP's r²SCAN+rVV10 gave after the learned potential's quench.", "known_error": "It was 4% from the measured density (root mean square) in 45 oxide glasses and dense films.", "g_per_cm3": 5.76}, "thermal_conductivity": {"method": "Calculated by the harmonic theory of Allen and Feldman, in r²SCAN+rVV10 without spin, by our plane-wave PAW DFT code. That relaxed the cell's atoms again at its volume, to 0.003 eV/Å, and found its force constants by perturbation theory, at 500 eV and Γ. They were interpolated to 4×4×4 wavevectors, with the long-ranged forces of the Born charges. A mode's diffusivity sums its couplings to the others by the heat flux, and we gave that sum's delta function a Gaussian's standard deviation of 1.2 meV, which is four spacings of the lower half of the modes. The modes have Bose–Einstein statistics, and the structure is frozen at every temperature. Anharmonicity, the long free paths of sound waves, any electrons' heat and a film's interfaces are left out.", "known_error": "It usually reads low, and it failed its check on films. For about 55 bulk oxide glasses at room temperature, it gave a median 0.8 of the measured value, and 0.65 to 1.1 for eight in ten. About a quarter of those were measured as diffusivities, which we multiplied by our own heat capacities. For 19 oxide and nitride films the median was 0.8 too, but that range was 0.5 to 1.6, and it predicted the changes between one laboratory's films no better than assuming none. In–Zn and In–Ga–Zn oxides read 0.45 to 0.75, and no oxide of Hf or Zr could be checked. Other temperatures are nearly unchecked, and the cold values can be much lower still, as Si₃N₄'s was at 100 K.", "at_300_k_w_per_m_k": 0.726, "along_x_y_and_z_at_300_k_w_per_m_k": [0.733, 0.764, 0.681], "by_temperature_w_per_m_k": {"100 K": 0.377, "150 K": 0.508, "200 K": 0.603, "250 K": 0.673, "300 K": 0.726, "400 K": 0.794, "500 K": 0.835, "600 K": 0.861}}, "dielectric_response": {"method": "Perturbation theory in r²SCAN+rVV10 by our DFT code, on a shifted 2×2×2 mesh, with the ions' part from the harmonic modes at Γ. One soft mode can dominate that part in a cell.", "known_error": "These weren't themselves checked against measurements. In 356 oxide cells both constants were a median 2% above those of a method in VASP, whose static constant erred by about 25% against measured oxides. That one was 1.6 to 1.8 times too high for five of nine films with much La or Zr, and only 0.4 to 0.6 of the four highest measured constants, those of Nb₂O₅, SrTa₂O₆, LaLuO₃ and a bismuth borate.", "electronic_dielectric_constant": 3.52, "static_dielectric_constant": 14.5, "mean_born_charges_e": {"Al": 2.84, "Hf": 4.89, "O": -2.19, "Si": 3.41, "Zr": 4.85}}, "run_times": ["r²SCAN+rVV10 relaxation, perturbation theory with a field and Allen–Feldman sums in our DFT code (100 atoms): 634 s on 16 vCPUs (AMD EPYC)."]}